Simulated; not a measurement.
{"formula": "Rb2CaCe2Se6", "space_group": "C2/m", "property": "effective masses", "method": {"name": "r²SCAN+rVV10 without spin–orbit coupling or phonons, as the bare bands' conductivity masses, averaged over each edge's carriers at 300 K", "program": "The DFT code and BoltzTraP2 26.3.1"}, "notes": ["A carrier's mass is the harmonic mean over directions.", "The distance to the next band is the least at one k-point, among the states within 0.1 eV of the edge.", "A density-of-states mass gives the effective density of states at 300 K, and can lie under the conductivity mass where a band isn't parabolic.", "Values are capped at 50 mₑ. A heavier mass is only rough, and the interpolation's noise can make it far too light.", "Coordinates of k are in the reciprocal axes of the conventional cell.", "The remaining notes are on the crystal's structure and ground state.", "r²SCAN leaves the 4f electron of trivalent Ce at the Fermi level, which can make an insulator a metal. A partly filled 4f shell has several states in r²SCAN, and a calculation can end in one that is up to 0.1 eV per atom above the lowest.", "The gap in r²SCAN+rVV10 is typically 20 to 30% too narrow, by our tests."], "caution": "Some of these results are doubtful; see the notes after them.", "values": {"electron_mass_mₑ": "over 50", "electron_masses_by_direction_mₑ": {"along a": "over 50", "along b": "over 50", "normal to the ab plane": "over 50"}, "electron_density_of_states_mass_mₑ": 28, "effective_density_of_conduction_states_at_300_K_per_cm3": 3.7e+21, "conduction_bottom_at": "zone-boundary point k = (0, 0, 0.5)", "distance_to_the_next_conduction_band_eV": 0.0, "hole_mass_mₑ": 2.5, "hole_masses_by_direction_mₑ": {"along b": 1.6, "at 4° from a": 2.3, "at 4° from the normal to the ab plane": 5.7}, "hole_density_of_states_mass_mₑ": 4.6, "effective_density_of_valence_states_at_300_K_per_cm3": 2.5e+20, "valence_top_at": "zone-boundary point k = (0.5, 0.5, 0)", "distance_to_the_next_valence_band_eV": 0.0}, "structure": {"cell": {"a": 7.318, "b": 12.731, "c": 8.314, "beta": 106.41}, "sites": [["Rb", "4g", 0, 0.1622, 0], ["Ca", "2c", 0, 0, 0.5], ["Ce", "4h", 0, 0.3341, 0.5], ["Se", "4i", 0.2828, 0, 0.3052], ["Se", "8j", 0.2343, 0.1735, 0.6938]], "relaxed_in": "r²SCAN+rVV10", "starting_structure": "a calculated one from the Alexandria database"}, "ground_state": {"method": "r²SCAN+rVV10", "program": "dft", "energy_above_hull_meV_per_atom": 54, "magnetic_order": "none"}, "notes_on_the_results": {"notes": ["Electrons, whose edge lies at the zone-boundary point k = (0, 0, 0.5): 93 mₑ along a, 97 along b and 5500 normal to the ab plane, with a harmonic mean of 140. Their density-of-states mass, with all bands and valleys, is 27.9 mₑ. At the edge's own wavevector, the next band lies 0.06 eV higher. Among the states within 0.1 eV of the edge, that vertical distance falls to zero.", "With spin–orbit coupling the valence top is at Γ, so the holes' masses may differ from these.", "The conduction band may be cerium's 4f, which r²SCAN misplaces.", "The remaining notes are on the crystal's structure and ground state.", "Its Ce comes out tetravalent, with no moment, which is doubtful in a compound without N, O, F or Cl: in our tests Ce was trivalent in all 30 such compounds that had a gap and a measured structure, though most of their formulas ask for that. So the real crystal, if it exists, may have moments on Ce, and then a narrower gap or none, whatever the method's usual error."], "on_the_method": {"known_error": "We have no test on bands as narrow as its electrons', whose masses depend strongly on the functional, and whose real carriers often hop as small polarons."}}, "run_times": {"this_property": ["r²SCAN+rVV10 single point with band energies, 5 runs (11 atoms, 30 k-points): from 10 s (bands at 55 k-points) to 23 s (bands at 320 k-points) on 16 vCPUs (AMD EPYC), summing to 88 s.", "BoltzTraP2, band interpolation and Boltzmann transport (11 atoms, 19 bands, 567 irreducible k-points): 12 s on 4 vCPUs (AMD EPYC).", "Together these used 24 vCPU-minutes."]}}